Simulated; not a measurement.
{"formula": "Hf2AgZn6", "space_group": "P6/mmm", "property": "optical response and colour of a metal", "method": {"name": "r²SCAN", "program": "dft", "known_error": "In our tests on 21 metals, its reflectance near 633 nm missed the measured one by 4 percentage points in the median, but by 19 to 28 in copper, TiN and AuAl₂, and in an earlier test by 38 in VN."}, "notes": ["The spectrum is that of independent particles, without local fields or spin–orbit coupling. The free electrons' damping isn't calculated, but taken as 0.1 eV. The transitions between bands are smeared by 0.1 eV, and their lifetimes, which would smooth peaks and dips, are left out.", "A reflectance is a flat surface's at normal incidence, and the colour is that of its mirror reflection in daylight. They and ε are means over polarisations. The film is free-standing and has that mean ε, and the sunlight is AM1.5G. The sphere is far smaller than the wavelength, and a value for a range is a mean over photon energy. The dip is the lowest clear local minimum from 390 to 750 nm, and its place is only rough.", "The lowest plasmon is taken as the first energy at which ε₁ rises through zero with an ε₂ under 2, or under 5 if that zero is sharp. The strongest peak of energy loss can lie far higher. Over 8 eV ε₁ often grazes zero, so the plasmon can be many eV wide, and another zero could have counted. Its energy hasn't been tested against measurement."], "values": {"unscreened_plasma_energy_of_free_electrons_eV": 4.33, "least_unscreened_plasma_energy_over_polarisations_eV": 3.47, "polarisation_of_plasmon_and_onset": "along c", "lowest_plasmon_eV": 14.63, "interband_onset_eV": null, "reflectance_percent": {"450 nm": 49, "550 nm": 55, "633 nm": 54, "650 nm": 54}, "permittivity_at_633_nm": {"ε1": -0.36, "ε2": 21}, "dip_in_reflectance": {"wavelength_nm": 480, "reflectance_percent": 48}, "interband_ε2": {"0.5 eV": 60, "0.75 eV": 45, "1 eV": 29, "1.25 eV": 20, "1.5 eV": 19, "2 eV": 20, "3 eV": 15, "5 eV": 7.0}, "plasmonic_quality_−ε1/ε2_at_633_nm": 0.02, "colour_CIELAB": {"L*": 78, "a*": 0, "b*": 5, "C*": 5}, "sunlight_absorbed_by_an_opaque_piece_percent": 42, "daylight_through_a_10_nm_film_percent": 24, "width_of_hyperbolic_range_eV": 0.0, "absorption_of_a_small_sphere_in_water_um2_per_um3": {"400 to 700 nm": 14, "700 to 1350 nm": 6.1}, "mean_interband_ε2_from_800_to_2500_nm": 33}, "structure": {"cell": {"a": 7.499, "c": 2.991}, "sites": [["Hf", "2c", "1/3", "2/3", 0], ["Ag", "1a", 0, 0, 0], ["Zn", "6k", 0.3314, 0, 0.5]], "relaxed_in": "r²SCAN", "starting_structure": "a calculated one from the Alexandria database"}, "ground_state": {"method": "r²SCAN", "program": "dft", "energy_above_hull_meV_per_atom": 43, "magnetic_order": "none"}, "notes_on_the_results": {"notes": ["The free electrons' plasma energy is 4.33 eV (3.5 across c and 5.7 along c). The plasmon is given for light polarised along c, where the crystal conducts best. That polarisation's ε₁ first rises through zero at 1.50 eV, but with an ε₂ of 22 that is too damped to count as a plasmon. The lowest zero that is sharp, or has little loss, is the plasmon at 14.63 eV.", "Up to 8 eV, the mean ε₂ of the transitions between bands has a local peak of 19 at 3.3 eV. For light polarised along c, the ε₂ of the transitions between bands is already over 1 at 0.3 eV, the lowest energy that is looked at, so no onset is given. A clear window, in which it stays under 1 just above the plasmon, is looked for only where the plasmon lies under 5 eV.", "At 633 nm, by axis, ε is 4.3 + 18i across c and −9.6 + 27i along c. Depending on the polarisation, it reflects 49% across c and 66% along c, a contrast of 17 points.", "The absorption of a small sphere of it in water has no strong, clear peak between 0.5 and 5 eV, but rises to 73 μm² per μm³ by 5 eV. The sphere's plasmon needs ε₁ near −3.5 and a small ε₂.", "From 1.73 eV to 3.34 eV, ε₁ is negative for one polarisation and positive for another, and that is the widest of several such stretches. But to count as hyperbolic it has to be larger in size than ε₂ in both, and no such range is 0.05 eV wide. Within that stretch it comes nearest at 2.64 eV, where ε is 4.8 + 15i across c and −4.2 + 15i along c."]}, "run_times": {"this_property": ["r²SCAN single point with independent-particle optics (9 atoms, 540 k-points, 127 bands, k·p interpolation between the k-points): 78 s on 4 vCPUs (AMD EPYC)."]}}